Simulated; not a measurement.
{"formula": "Ag3Rh(PO4)2", "space_group": "C2/m", "property": "spin–orbit splittings at the band edges", "method": {"name": "r²SCAN with spin–orbit coupling", "program": "dft", "known_error": "In our tests on 11 semiconductors with no atom heavier than tellurium, r²SCAN's split-off energies were typically 5% under the measured ones (in Carrier and Wei, arXiv:cond-mat/0403409), while its gaps are usually too narrow, and its spin splittings have had only one test against measurement (Sakano et al., arXiv:1205.3005)."}, "notes": ["The bands, and so the gap, were made self-consistent with spin–orbit coupling, with no atom moved.", "The crystal has an inversion, which with time reversal keeps every level twofold, so no band's spins are split.", "Coordinates of k are in the reciprocal axes of the conventional cell.", "The remaining notes are on the crystal's structure and ground state.", "r²SCAN puts Cu's and Ag's filled d levels too high, so such a compound's gap is typically 0.8 to 1.5 eV too narrow, and can close."], "structure": {"cell": {"a": 8.481, "b": 5.378, "c": 7.307, "beta": 93.42}, "sites": [["Ag", "2a", 0, 0, 0], ["Ag", "4i", 0.3262, 0, 0.826], ["Rh", "2c", 0, 0, 0.5], ["P", "4i", 0.3409, 0, 0.3074], ["O", "4i", 0.238, 0, 0.4714], ["O", "4i", 0.2447, 0, 0.1229], ["O", "8j", 0.0481, 0.2673, 0.6936]], "relaxed_in": "r²SCAN", "starting_structure": "a guess, made by putting other elements into another crystal's structure, and relaxing or resizing it with learned potentials"}, "values": {"r²SCAN_gap_without_the_coupling_eV": 1.58, "r²SCAN_gap_with_the_coupling_eV": 1.58, "valence_top_at": "zone-boundary point k = (1, 0, 0)", "conduction_bottom_at": "Γ", "valence_spin_splitting_meV": 0, "valence_spin_splitting_coefficient_α_eV_Å": 0, "conduction_spin_splitting_meV": 0, "conduction_spin_splitting_coefficient_α_eV_Å": 0}, "ground_state": {"method": "r²SCAN", "program": "dft", "energy_above_hull_meV_per_atom": 2, "magnetic_order": "none"}, "notes_on_the_results": {"notes": ["Without the coupling, neither edge is a threefold level that lies clear of the other bands, so no split-off energy is given."]}, "run_times": {"this_property": ["r²SCAN+SOC single point with band energies (14 atoms, 64 k-points, with a search for the band edges over many further k-points): 13 s on 16 vCPUs (AMD EPYC)."]}}